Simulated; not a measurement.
{"material": "amorphous SiO₂/largely crystalline HfO₂ with an oxide layer of 75% Sn and 25% Y", "family": "dipole layers between amorphous silica and largely crystalline hafnia", "design": {"dopant": "Sn", "codopant": "Y", "share": 25}, "added_cations_1e14_per_cm2": {"Sn": 5.44, "Y": 1.81}, "method": "Learned potentials made this structure. NEP89 quenched the two films, and PET-MAD relaxed them, and then, with every mass set to 25 u, melted the middle of the stack at 5000 K, held it at 3200 K for 4.5 ps, cooled it to 1400 K in 9 ps and then to 100 K, and relaxed it. r²SCAN at 500 eV (PAW, Γ point, dipole correction) then relaxed it for up to 12 steps, towards 0.12 eV/Å. Atoms tagged 0 stayed where the potentials put them, and those tagged 2 moved as one body. The undoped stacks' and crystalline oxides' values were calculated beforehand in the DFT code, with the same PAW files. A threshold shift is the vacuum step of a blank, which is the same stack with a layer of HfO₂, less this stack's.", "check_against_measurements": "This method missed its check: for six elements, differences between mean shifts were 0.32 V off, where 0.25 was allowed and predicting no change gives 0.44. That supports a large change's direction, and not its size. The other quantities are unchecked. No measured shift was compared for Sn. Measured with Y alone, in other stacks: −0.14 V for 0.1 nm of its oxide, and −0.22 V for 0.7 nm (Zheng et al., IEEE Transactions on Electron Devices, 2022).", "limits": "There is no silicon channel, gate metal or fixed charge, and the layer was put at the interface by hand. The potentials have no explicit long-range electrostatics. PET-MAD's energies favour large dipoles more than r²SCAN's do, so it probably exaggerates differences between layers. The slab's free faces can set its gap. The melt's height is fixed by an assumed volume for each oxide, which the added thickness mostly repeats.", "note": "This is one small glass. Its step scatters from glass to glass by 0.6 to 1.2 V, depending on the layer, so only the mean of many is a prediction. A state's shares are as the DFT code divides it among the atoms, and another division would give other shares.", "zero_of_the_shifts": "The blank only adds HfO₂ to HfO₂, which should shift nothing, yet its vacuum step lies 0.26 ± 0.05 V from that of the stack with no layer, for an unknown cause. So the zero of these shifts is unsure by about that much, and those from the blank were mostly more negative than the measured ones. This layer's mean shift is negative from the blank and positive from the stack with no layer, so the calculation doesn't show which way it moves a threshold.", "threshold_shift_of_all_cells_V": {"mean": -0.056, "standard_error": 0.067, "cells": 123, "mean_from_the_stack_with_no_layer": 0.187}, "r2SCAN": {"vacuum_step_hafnia_less_silica_eV": -3.025, "slab_gap_eV": 2.332, "highest_filled_state_shares": {"O": 0.97, "Si": 0.02, "Hf": 0.0, "Y": 0.0, "Sn": 0.01}, "lowest_empty_state_shares": {"O": 0.54, "Si": 0.02, "Hf": 0.15, "Y": 0.01, "Sn": 0.28}, "threshold_shift_V": 1.656, "largest_force_left_eV_per_angstrom": 0.093, "dopants": {"Sn": {"effective_coordination_number": 4.93, "oxygen_bond_angstrom": 2.029, "share_of_its_oxygens_on_Si": 0.56, "share_of_its_oxygens_on_Hf": 0.36}, "Y": {"effective_coordination_number": 5.15, "oxygen_bond_angstrom": 2.261, "share_of_its_oxygens_on_Si": 0.55, "share_of_its_oxygens_on_Hf": 0.55}}, "Si_O_Si_bridges": 35, "oxygens_on_one_Si": 26, "O_O_bonds": 0}, "structure_from_the_learned_potentials": {"cell_angstrom": [10.5, 10.5, 29.0], "elements": "O O Si O O O O Si Si O O Si O O O Si O O Si Si Si O O Si O O O Si O O Si Si O O O O O Si Si O O O Si Si O O Si O O Si O O O O O O O O O Si O Si Si O O O O Si Si O O Si Hf O O O Hf Hf O O O Hf O Hf O Hf Hf O O Hf Hf O O O O Hf O O O O Hf Hf O Hf Hf O O O O O O O O O Hf Hf Hf Hf O O O O O Hf O O Hf O O O O Hf O O O Hf Hf O O O Hf O O O O O O O O O Y Y O Sn O Sn O Sn Sn O Sn O O O O Sn O", "tags": "10001011101011000110110111110011001110110101000100010101111001010000100011221212111121222222212221121212211211221112122212211111111212221122122111111111111111111111111", "positions_angstrom": [[9.325, 2.699, 10.405], [0.514, 7.755, 7.974], [7.578, 5.099, 6.012], [5.448, 2.96, 7.366], [8.226, 9.423, 9.954], [6.96, 9.418, 5.795], [1.292, 8.04, 15.367], [7.809, 2.582, 11.022], [2.611, 0.558, 9.44], [1.35, 4.02, 5.428], [0.036, 10.228, 14.26], [0.034, 3.964, 6.412], [1.219, 1.441, 9.651], [6.481, 7.202, 14.577], [3.249, 5.728, 5.658], [6.077, 6.374, 8.266], [7.47, 6.648, 5.438], [10.138, 6.191, 9.964], [10.144, 1.351, 9.986], [3.808, 7.034, 6.422], [5.563, 4.691, 10.564], [6.962, 3.895, 10.74], [5.039, 7.69, 5.593], [6.692, 1.951, 19.187], [1.282, 6.519, 12.975], [0.416, 8.78, 10.671], [7.061, 1.241, 10.522], [4.275, 3.822, 13.077], [6.71, 7.757, 7.699], [0.316, 5.029, 7.604], [6.88, 10.332, 9.678], [1.679, 0.012, 14.44], [4.504, 6.445, 7.796], [2.979, 3.756, 7.499], [4.03, 1.94, 16.579], [3.018, 0.166, 10.934], [9.454, 6.592, 15.494], [4.164, 3.02, 8.323], [0.297, 7.105, 16.198], [8.891, 8.445, 12.326], [4.05, 3.232, 5.175], [2.05, 6.277, 9.396], [5.555, 2.891, 5.76], [9.416, 9.242, 11.075], [9.461, 0.794, 8.606], [3.743, 1.508, 8.732], [9.966, 0.881, 7.077], [5.6, 9.54, 10.237], [0.534, 10.145, 6.764], [2.902, 4.169, 5.908], [2.411, 9.718, 8.504], [5.992, 6.086, 9.851], [6.595, 4.036, 5.248], [4.821, 4.906, 11.99], [0.008, 2.388, 6.8], [4.591, 4.29, 14.585], [6.515, 2.372, 15.339], [0.043, 3.125, 13.646], [1.056, 5.707, 16.597], [0.559, 6.25, 8.615], [9.084, 4.483, 5.847], [5.54, 6.991, 15.833], [1.488, 8.949, 7.418], [4.547, 3.84, 9.649], [8.576, 0.774, 6.266], [6.12, 1.372, 5.585], [6.996, 5.216, 7.548], [7.029, 0.372, 6.521], [1.653, 2.898, 13.986], [2.605, 8.134, 6.532], [6.599, 0.377, 8.145], [6.583, 7.89, 6.075], [2.334, 1.823, 17.458], [3.064, 9.03, 20.231], [6.481, 5.496, 23.817], [1.562, 0.248, 22.01], [4.409, 3.733, 19.716], [2.673, 8.995, 22.292], [5.551, 5.628, 19.539], [9.339, 3.746, 21.812], [3.571, 4.131, 17.899], [1.962, 5.284, 18.335], [8.701, 0.304, 18.156], [9.821, 3.756, 19.637], [4.039, 1.998, 23.781], [9.92, 0.08, 16.515], [0.086, 0.244, 23.398], [4.092, 0.248, 21.817], [9.287, 1.997, 23.772], [2.676, 1.998, 22.301], [7.923, 5.495, 22.289], [9.286, 5.5, 23.768], [6.482, 8.991, 23.817], [6.21, 0.559, 18.481], [1.23, 1.996, 23.825], [5.338, 0.242, 23.402], [4.089, 3.745, 21.817], [8.419, 9.226, 16.339], [8.778, 4.164, 17.878], [6.808, 3.743, 22.01], [4.351, 7.275, 19.747], [5.336, 7.243, 23.395], [0.355, 8.928, 19.987], [5.337, 3.744, 23.402], [7.925, 1.995, 22.294], [8.079, 7.206, 18.279], [0.326, 5.631, 19.571], [1.559, 3.746, 22.011], [3.043, 5.348, 20.181], [5.544, 8.859, 19.567], [9.336, 7.244, 21.805], [6.809, 0.244, 22.007], [8.293, 5.428, 20.162], [3.436, 7.764, 12.016], [5.2, 3.48, 16.231], [0.084, 3.746, 23.4], [7.237, 9.152, 18.071], [2.673, 5.497, 22.295], [1.229, 5.498, 23.819], [9.341, 0.249, 21.81], [3.965, 6.972, 15.396], [4.087, 7.243, 21.811], [6.482, 1.992, 23.821], [4.435, 0.166, 19.682], [8.096, 2.116, 19.992], [2.778, 9.525, 13.844], [9.827, 0.289, 19.79], [3.136, 2.039, 19.61], [5.521, 1.998, 20.33], [2.855, 7.239, 18.349], [1.699, 3.104, 15.61], [0.084, 7.245, 23.392], [8.27, 9.04, 20.07], [1.556, 7.246, 22.0], [4.039, 8.993, 23.767], [7.923, 8.994, 22.287], [7.219, 5.395, 18.335], [9.517, 1.822, 15.734], [6.807, 7.245, 22.0], [1.231, 8.992, 23.817], [9.552, 7.326, 19.693], [9.288, 8.996, 23.762], [4.037, 5.498, 23.772], [2.63, 3.78, 13.056], [0.134, 2.043, 20.179], [4.935, 2.38, 12.757], [1.608, 0.364, 16.034], [5.828, 8.094, 17.03], [5.99, 5.523, 16.646], [0.718, 0.299, 18.214], [8.247, 8.284, 14.318], [10.149, 3.968, 16.051], [1.936, 1.361, 13.583], [1.809, 9.016, 18.523], [7.961, 0.159, 13.998], [1.205, 6.977, 11.072], [0.169, 7.958, 17.66], [4.336, 9.519, 11.77], [6.315, 1.29, 13.687], [0.88, 3.469, 18.093], [2.713, 7.52, 13.956], [5.483, 10.061, 13.243], [6.214, 3.312, 18.349], [9.798, 0.431, 11.368], [7.925, 2.413, 12.673], [9.471, 1.373, 13.572], [3.251, 10.388, 18.091]]}, "structure_after_r2SCAN": {"cell_angstrom": [10.5, 10.5, 29.0], "elements": "O O Si O O O O Si Si O O Si O O O Si O O Si Si Si O O Si O O O Si O O Si Si O O O O O Si Si O O O Si Si O O Si O O Si O O O O O O O O O Si O Si Si O O O O Si Si O O Si Hf O O O Hf Hf O O O Hf O Hf O Hf Hf O O Hf Hf O O O O Hf O O O O Hf Hf O Hf Hf O O O O O O O O O Hf Hf Hf Hf O O O O O Hf O O Hf O O O O Hf O O O Hf Hf O O O Hf O O O O O O O O O Y Y O Sn O Sn O Sn Sn O Sn O O O O Sn O", "tags": "10001011101011000110110111110011001110110101000100010101111001010000100011221212111121222222212221121212211211221112122212211111111212221122122111111111111111111111111", "positions_angstrom": [[9.344, 2.693, 10.37], [0.514, 7.755, 7.974], [7.578, 5.099, 6.012], [5.448, 2.96, 7.366], [8.262, 9.388, 9.872], [6.96, 9.418, 5.795], [1.202, 8.048, 15.271], [7.812, 2.563, 10.934], [2.625, 0.551, 9.429], [1.35, 4.02, 5.428], [0.083, 10.199, 13.985], [0.034, 3.964, 6.412], [1.242, 1.442, 9.658], [6.394, 7.013, 14.294], [3.249, 5.728, 5.658], [6.077, 6.374, 8.266], [7.47, 6.648, 5.438], [10.147, 6.214, 9.968], [10.169, 1.357, 9.949], [3.808, 7.034, 6.422], [5.602, 4.695, 10.505], [6.983, 3.861, 10.59], [5.039, 7.69, 5.593], [6.692, 1.83, 18.898], [1.221, 6.456, 12.93], [0.497, 8.802, 10.622], [7.087, 1.172, 10.528], [4.286, 3.757, 12.9], [6.71, 7.757, 7.699], [0.316, 5.029, 7.604], [6.901, 10.284, 9.64], [1.707, -0.001, 14.186], [4.504, 6.445, 7.796], [2.979, 3.756, 7.499], [4.039, 1.803, 16.368], [3.048, 0.128, 10.911], [9.415, 6.433, 15.281], [4.164, 3.02, 8.323], [0.235, 6.992, 15.993], [8.956, 8.336, 12.183], [4.05, 3.232, 5.175], [2.062, 6.251, 9.364], [5.555, 2.891, 5.76], [9.465, 9.188, 10.965], [9.461, 0.794, 8.606], [3.743, 1.508, 8.732], [9.966, 0.881, 7.077], [5.637, 9.453, 10.186], [0.534, 10.145, 6.764], [2.902, 4.169, 5.908], [2.411, 9.718, 8.504], [6.023, 6.113, 9.852], [6.595, 4.036, 5.248], [4.923, 4.906, 11.953], [0.008, 2.388, 6.8], [4.498, 4.18, 14.436], [6.5, 2.255, 15.158], [0.074, 3.034, 13.375], [1.083, 5.619, 16.295], [0.559, 6.25, 8.615], [9.084, 4.483, 5.847], [5.498, 6.867, 15.592], [1.488, 8.949, 7.418], [4.534, 3.866, 9.636], [8.576, 0.774, 6.266], [6.12, 1.372, 5.585], [6.996, 5.216, 7.548], [7.029, 0.372, 6.521], [1.686, 2.846, 13.705], [2.605, 8.134, 6.532], [6.599, 0.377, 8.145], [6.583, 7.89, 6.075], [2.317, 1.748, 17.171], [3.073, 8.911, 19.933], [6.506, 5.381, 23.509], [1.586, 0.133, 21.703], [4.42, 3.627, 19.431], [2.698, 8.88, 21.985], [5.559, 5.517, 19.263], [9.363, 3.632, 21.504], [3.57, 4.015, 17.625], [1.962, 5.175, 18.042], [8.678, 0.22, 17.833], [9.833, 3.644, 19.322], [4.063, 1.883, 23.473], [9.91, 0.005, 16.197], [0.111, 0.13, 23.09], [4.116, 0.134, 21.509], [9.312, 1.883, 23.464], [2.7, 1.883, 21.994], [7.947, 5.381, 21.981], [9.31, 5.386, 23.46], [6.507, 8.876, 23.51], [6.196, 0.447, 18.192], [1.254, 1.881, 23.517], [5.362, 0.128, 23.094], [4.114, 3.63, 21.51], [8.486, 9.061, 16.076], [8.787, 4.068, 17.567], [6.833, 3.629, 21.702], [4.365, 7.168, 19.438], [5.361, 7.128, 23.087], [0.365, 8.824, 19.737], [5.361, 3.629, 23.095], [7.949, 1.88, 21.987], [8.054, 7.094, 18.02], [0.342, 5.502, 19.308], [1.584, 3.631, 21.704], [3.053, 5.239, 19.883], [5.544, 8.749, 19.273], [9.361, 7.13, 21.498], [6.834, 0.13, 21.7], [8.304, 5.294, 19.865], [3.349, 7.676, 11.899], [5.182, 3.363, 16.025], [0.109, 3.631, 23.093], [7.248, 9.048, 17.781], [2.697, 5.383, 21.987], [1.253, 5.384, 23.511], [9.365, 0.135, 21.502], [3.903, 6.859, 15.246], [4.112, 7.128, 21.503], [6.506, 1.877, 23.513], [4.424, 0.064, 19.375], [8.094, 1.985, 19.701], [2.805, 9.446, 13.722], [9.807, 0.174, 19.474], [3.137, 1.931, 19.358], [5.529, 1.884, 20.047], [2.848, 7.135, 18.064], [1.72, 3.062, 15.329], [0.108, 7.13, 23.085], [8.281, 8.946, 19.761], [1.58, 7.131, 21.693], [4.064, 8.879, 23.46], [7.947, 8.88, 21.979], [7.229, 5.281, 18.053], [9.514, 1.767, 15.469], [6.831, 7.13, 21.692], [1.255, 8.878, 23.51], [9.57, 7.202, 19.389], [9.313, 8.882, 23.455], [4.062, 5.384, 23.465], [2.648, 3.742, 12.773], [0.131, 1.918, 19.847], [4.959, 2.324, 12.572], [1.597, 0.372, 15.764], [5.838, 8.005, 16.739], [5.956, 5.427, 16.419], [0.685, 0.131, 17.905], [8.14, 8.145, 14.08], [10.144, 3.918, 15.72], [2.036, 1.318, 13.329], [1.79, 8.889, 18.246], [7.977, 0.076, 13.786], [1.251, 6.977, 11.026], [0.128, 7.72, 17.516], [4.33, 9.402, 11.668], [6.325, 1.205, 13.491], [0.882, 3.379, 17.802], [2.645, 7.461, 13.865], [5.48, 9.96, 13.14], [6.227, 3.207, 18.087], [9.802, 0.404, 11.304], [7.913, 2.419, 12.585], [9.472, 1.303, 13.325], [3.208, 10.271, 17.816]]}, "run_times": ["melt and quench of 2 cells with the learned potential PET-MAD, 64 runs (167 atoms): 2,192 to 5,399 s each on 4 vCPUs (AMD EPYC, Intel Xeon).", "r²SCAN relaxation, 127 runs (167 atoms): 117 to 1,279 s each on 16 vCPUs (AMD EPYC, Intel Xeon).", "HSE06 single point, 4 runs (167 atoms): 496 to 995 s each on 16 vCPUs (AMD EPYC, Intel Xeon)."]}